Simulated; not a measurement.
{"formula": "SrSnO3", "space_group": "Cmcm", "property": "point defect", "of": {"defect": "Cl on O's site", "site": ["O", "8f", 0, 0.3748, 0.5489]}, "method": {"name": "r²SCAN supercell at one k-point, searched from several starting structures in PBEsol, relaxed in VASP, given its energies by single points in our DFT code, corrected for its size, and set against HSE06's band edges", "program": "VASP 6.6.1 for the supercells' structures, with our DFT code for their energies, our DFT code for the band edges and the permittivity, and pydefect 0.10.1 for the correction", "known_error": "Twenty donors' levels were 0.15 eV from measured ones on average, but the seven deeper than 0.1 eV were 0.4 off and the worst 1.4; formation energies were 0.5 eV off for Schottky and Frenkel pairs, nearly all in halides, and a like calculation of neutral oxygen vacancies was 0.8 eV off. All those tests but the oxygen vacancies' had VASP's energies for the supercells, and not our DFT code's. The cells weren't relaxed again in our DFT code, which would usually change the energies only slightly."}, "notes": ["Charges from +1 to −1 were calculated, in a supercell of 50 atoms whose images lie 9.5 Å apart. There, at one mean-value k-point, away from Γ, VASP relaxed eleven defect structures with PBEsol, and then, with r²SCAN, the best at each charge that the defect held. A relaxation stops, often at its first step in the second functional, once it is predicted to gain under 4 meV more in the first or 8 meV in the second, and that gain is counted. One that runs out of steps may have up to 50 meV left. The size correction (after Kumagai and Oba) uses a static permittivity of 11.0 to 13.3 by axis. Of two sites it is on the one that is lowest at a charge of +1, by 0.52 eV in PBEsol. Its other charges were started only there, and on another site its levels may differ.", "The remaining notes are on the crystal's structure and ground state.", "The gap in r²SCAN is typically 20 to 30% too narrow, by our tests."], "caution": "Some of these results are doubtful; see the notes after them.", "values": {"host_band_gap_eV": 4.13, "stable_charges": [1, 0], "further_charges_may_be_stable": true, "transition_levels": [{"charges": "+1/0", "above_valence_band_eV": null, "below_conduction_band_eV": null}], "formation_energy_with_fermi_level_at_valence_band_top_eV": {"+1": -0.71, "0": null, "-1": 8.23}, "formation_energy_with_fermi_level_in_mid_gap_eV": 1.35, "growth_for_these_energies": {"favours_the_defect": "most", "chemical_potentials_from_elements_at_0_K_eV": {"Cl": -2.49, "O": -2.87}, "in_equilibrium_with": ["the phases into which the crystal would decompose, in its place", "elemental Sn", "solid Sr₃Sn₂O₇ from the Materials Project", "solid Sr₂Sn₃O₈ (structure by analogy)", "solid Sr₄OCl₆ from the Materials Project"]}, "unpaired_electrons": {"+1": 0, "0": 1}}, "structure": {"cell": {"a": 3.187, "b": 10.78, "c": 7.706}, "sites": [["Sr", "4c", 0, 0.2562, 0.25], ["Sn", "4a", 0, 0, 0], ["O", "4c", 0, 0.9337, 0.25], ["O", "8f", 0, 0.3748, 0.5489]], "relaxed_in": "r²SCAN", "starting_structure": "a calculated one from the Alexandria database"}, "ground_state": {"method": "r²SCAN", "program": "our DFT code", "energy_above_hull_meV_per_atom": 68, "magnetic_order": "none"}, "notes_on_the_results": {"notes": ["Aligned by the mean electrostatic potential, HSE06's valence-band top lies 0.84 eV below r²SCAN's, and its conduction-band bottom 0.14 eV above r²SCAN's, whose gap is 3.15 eV with the supercell's settings. These values leave out spin–orbit coupling, which hardly changes the ground state's gap. Unless it is said below, a deep level stays put while those edges move, so its depth changes by that edge's shift.", "The formation energies and levels are from single points in our DFT code with r²SCAN, at the same k-point, on the structures that VASP relaxed: the perfect cell's and the defect's at charges of +1 and −1, and also as the trapped electron distorts it. The elements' energies are our DFT code's too, as the chemical potentials are. The structures, the spins and the orbitals that decide which states count are VASP's. So are r²SCAN's own gap and band edges above.", "It isn't known whether the defect can turn negative.", "At a charge of +1, it has 2 Sn at 2.52 Å, 3 Sr at 2.71 to 2.77 Å and 5 O at 2.92 to 3.03 Å, where O had 2 Sn at 2.12 Å, 3 Sr at 2.63 Å and 3 O at 2.80 to 2.87 Å, and lies 0.3 Å off the site. At a charge of 0 the defect has the localised electron. 36% of its orbital is on one Sn, with 36% in all on four O nearby. The Sn's 5 bonds to O, of 2.03 to 2.13 Å, lengthen by between 0.05 and 0.29 Å, and its bond to Cl, of 2.52 Å, lengthens by 0.11 Å.", "At a charge of −1 it or the atoms near it can rearrange, but the best such structure that was found misses being stable by 0.74 eV where it comes nearest: it has 2 Sn at 2.53 to 2.67 Å, 3 Sr at 2.70 to 2.78 Å and 5 O at 2.91 to 3.07 Å, where O had 2 Sn at 2.12 Å, 3 Sr at 2.63 Å and 4 O at 2.87 to 3.22 Å.", "These energies put the crystal 29 meV per atom above its competing phases of other formulas, which is within the functional's error, so it is taken as level with them, which narrows the chemical potentials' range or fixes them.", "At a charge of −1 the extra electrons spread widely from each of the search's usual starting structures that settled in PBEsol, whose conduction band lies too low. So three distorted starting structures were relaxed again at a k-point where that band lies 0.61 eV higher. The lowest structure that kept those electrons localised was relaxed in r²SCAN at the usual k-point, and kept them there too.", "These further numbers aren't settled. The distortion that traps the electron costs 1.20 eV, so that its light would peak at 2.87 eV.", "At a charge of 0 the electron is loosely trapped. In our tests such ones came out up to 1.1 eV deeper than in HSE06, so that charge's energy and levels aren't settled.", "These numbers aren't settled, and are only for information. With the Fermi level at the valence-band top, the formation energy came out at 3.36 eV at a charge of 0. A localised carrier's energy is from an orbital of the distorted cell without it, and moves with its band edge from r²SCAN to HSE06. Counted from the valence-band top, the runs put the level (+1/0) at 4.07 eV.", "Cl₂ and O₂ are taken as no richer than at 1000 K and 1 bar, and all else is at 0 K. With the Fermi level less than 0.71 eV above the valence-band top its energy is below zero, so it would form until it had pushed the Fermi level back. The supercell's shape and volume were held, and the strain around this Cl reaches its images, so the formation energies may be too high or too low.", "Only the nearest neighbours are listed, so longer bonds may be left out. HSE06 often makes so wide a gap too narrow, by a few tenths of an eV or, in the widest, by over 2 eV, so levels may lie further from one edge or both than is given, and one just inside the true gap may be missed. The edges' error also passes into the formation energies of charged states, and of those with a shallow or localised carrier.", "The remaining notes are on the crystal's structure and ground state.", "The crystal lies 68 meV per atom above another structure of this formula, a measured one (COD 9014162) in space group Pnma."]}, "run_times": {"this_property": ["Our DFT code, r²SCAN single point (10 atoms, 80 k-points): 4 s on 4 vCPUs (AMD EPYC).", "Our DFT code, HSE06 single point with band energies (10 atoms, 48 k-points, bands at 1 k-point): 31 s on 16 vCPUs (Intel Xeon).", "Our DFT code, r²SCAN single point with band energies (10 atoms, 144 k-points, bands at 4 k-points): 9 s on 4 vCPUs (Intel Xeon).", "Our DFT code, r²SCAN DFPT Γ-point phonons, permittivity and Born charges with their ground state (10 atoms, 80 k-points, further k-points of its own for the field's response): 31 s on 16 vCPUs (Intel Xeon).", "pydefect, finite-size charge corrections, 15 runs: 1 to 3 s each on 4 vCPUs (AMD EPYC), summing to 24 s.", "Our DFT code, r²SCAN single point, 4 runs (50 atoms, 1 k-point): from 26 s to 30 s (charged cell) on 4 vCPUs (Intel Xeon), summing to 1.9 min.", "Our DFT code, r²SCAN single point with band energies (10 atoms, 144 k-points, bands at 15 k-points): 18 s on 4 vCPUs (Intel Xeon).", "Its runs, timed or not, include those on the perfect crystal, and any on an element, but not those behind its hull of competing phases."]}}